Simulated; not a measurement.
{"fragment": "AlH(CH3)2Br", "formula": "AlC2H7Br", "face": "Al₃Sc(111)", "about": "Part of a network of reactions for the thermal atomic layer deposition of Al3Sc on itself. The slab was cut from the crystal at rev-vdW-DF2's lattice (a = 4.094 Å), and is 7.3 Å thick, with its lowest 50% of atoms held and Al and Sc outermost. In rev-vdW-DF2 it had the lowest surface energy of 9 endings of 5 low-index faces that aren't polar, each in its smallest cell, at chemical potentials midway between those of the film's equilibria with its two neighbouring solids. In rev-vdW-DF2's tests of this slab with Cl, CO and an adatom, a finer k-mesh than the energies' moved an energy of adsorption by up to 0.03 eV (2.3%), a wider cell (where the site was the same) by 0.04 eV (2.8%), and more held layers by 0.11 eV (7.6%), where the percentages are of those energies' mean size.", "method": "Plane-wave PAW DFT. rev-vdW-DF2 made the structures and vibrations, from starts that learned potentials proposed, and r²SCAN+rVV10, optB88-vdW and RPBE are single points on those structures. optB88-vdW is close kin to rev-vdW-DF2, so their agreement shows little, and RPBE has no dispersion, so it binds large fragments too weakly. A star marks what is adsorbed. Each fragment is alone in its cell on a clean face, where a film that grows is crowded and rough. Energies are electronic, with no zero-point energy unless they say so. The slab is Al48Sc16, with its lowest 32 atoms held, in a cell of 1.16 nm² by 25 Å, with a dipole correction. Its k-mesh is 2×2 shifted for structures and 3×3 shifted for energies, which are extrapolated from a Gaussian smearing of 0.2 eV. Each energy had a search for lower electronic states. rev-vdW-DF2's also tested for a magnet, and the other methods have spin only where it found one. Free molecules and solids were relaxed in rev-vdW-DF2 too, in cells and meshes of their own, and each method has one cutoff for them and the slab. Atoms count as bonded within 1.22 times the sum of their covalent radii plus 0.1 Å, and hollows of different stacking aren't told apart. Wavenumbers are with the slab held still, so by the reduced mass the stretch of a bond to one of its atoms is too low, by up to about half where that atom is much the lighter.", "search": "The learned potential PET-MAD relaxed 112 starts, which were made by docking it at random sites. It then tried 64 changes to the lowest. Another learned potential relaxed 144 more starts. DFT relaxed 5 of the proposed structures.", "known_errors": ["Against 9 binding energies of H, O and small molecules on Ru, Rh and Ir, derived from measurements, the mean absolute error was 0.33 eV (29% of the mean size) in rev-vdW-DF2, 0.49 (43%) in r²SCAN+rVV10, 0.33 (29%) in optB88-vdW and 0.29 (25%) in RPBE. In rev-vdW-DF2, all of them were too strong. RPBE's error is mostly that of NH₃ and two alkanes, which it binds too weakly or not at all. In rev-vdW-DF2, 7 differences between them of over 0.2 eV (0.61 on average) were 25% off, and 100% had the right sign. So rev-vdW-DF2 missed our pass mark (0.2 eV and 25%, with differences under 50% off and 85% right in sign). Trends between faces are barely tested. No measured case had a halogen, a precursor or a large ligand, or was on Mo or a compound.", "In all 26 whole reactions that were checked against tabulated enthalpies (of metal halides, carbonyls and RuO₄), all four methods put the way from the gaseous precursor to the film too far uphill, by a mean 1.6 to 1.9 eV a molecule (47% to 57% of the mean size). Their spread doesn't show this error, and how it's shared among the steps is unknown.", "A random 75 early fragments were searched again, about three times as hard and from another seed. In rev-vdW-DF2 that found a state over 0.1 eV lower (3% of a mean formation energy) in 6 of them, by at most 0.8 eV. The larger ones among them had had about 50 to 65 starts on PET-MAD, where later ones have 112."], "first_starts_that_became_something_else_on_PET-MAD": {"Al(CH3)2Br* + H*": 30, "AlH(CH3)2* + Br*": 24, "AlH(CH3)Br* + CH3*": 5, "Al(CH3)2* + Br* + H*": 4}, "formation_energy_eV": {"reaction": "Al(solid) + HBr(g) + 2 CH4(g) → AlH(CH3)2Br* + H2(g)", "rev-vdW-DF2": -1.51, "r²SCAN+rVV10": -1.54, "optB88-vdW": -1.81, "RPBE": -0.4, "range": "1.41 eV, 107% of their mean size (0.30 eV without RPBE)", "signs": "agree"}, "in_rev-vdW-DF2": {"bonded": "Al to 1 Sc; Br to 1 Sc; H to 1 Al and 1 Sc", "bonds_to_the_slab_Å": {"Al1–Sc(s)": [3.39], "Br2–Sc(s)": [2.79], "H11–Al(s)": [1.89], "H11–Sc(s)": [2.1]}, "own_bonds_Å": {"Al1–Br2": 2.43, "Al1–C3": 1.96, "Al1–C7": 1.96, "Al1–H11": 1.83}, "bader_charge_e": -0.9, "bader_charges_e": {"Al1": 2.23, "Br2": -0.77, "C3": -0.73, "C7": -0.73}, "work_function_eV": {"clean": 4.43, "with_it": 4.42}, "d_band_centre_of_the_bonded_atoms_when_clean_eV": 1.95, "largest_move_of_a_slab_atom_Å": 0.23, "wavenumbers_cm-1": "28 36 41 93 99 104 125 129 134 139 192 267 448 559 596 615 663 688 712 975 1172 1176 1212 1390 1391 1395 1400 2919 2925 2988 2993 3006 3007", "structure_Å": "Al1 0.00 0.00 2.89; Br2 -2.28 -0.81 2.76; C3 1.19 -1.42 3.54; H4 1.02 -2.38 3.03; H5 1.01 -1.57 4.62; H6 2.25 -1.15 3.41; C7 0.05 1.86 3.50; H8 -0.74 2.49 3.07; H9 1.02 2.33 3.27; H10 -0.07 1.88 4.60; H11 -0.01 0.06 1.06; Sc(s) -1.71 -0.62 0.03; Al(s) 1.24 -0.73 -0.12"}, "doubts": ["Some of these results are doubtful; see the notes after them."], "notes_on_the_results": {"doubts": ["In DFT 1 of its 5 starts didn't stay whole, and the lowest of those became Al(CH3)2* + Br* + H*, so this minimum may be a high and short-lived one, whose energy is no guide to how strongly the face binds it."]}, "run_times": ["a search for a fragment's poses with the learned potential PET-MAD (75 atoms): 687 s on 16 vCPUs (AMD EPYC).", "relaxations with a learned potential, and not DFT (75 atoms): 18 s on one shared H100.", "rev-vdW-DF2 relaxation of a slab, 6 runs (64 to 75 atoms): 17 to 282 s each on 16 vCPUs (AMD EPYC).", "rev-vdW-DF2 single point on a slab, with a search for lower electronic states, 3 runs (64 to 75 atoms): 14 to 270 s each on 16 vCPUs (AMD EPYC).", "r²SCAN+rVV10 single point on a slab, with a search for lower electronic states, 2 runs (64 to 75 atoms): 59 to 97 s each on 16 vCPUs (AMD EPYC).", "optB88-vdW single point on a slab, with a search for lower electronic states, 2 runs (64 to 75 atoms): 23 to 51 s each on 16 vCPUs (AMD EPYC).", "RPBE single point on a slab, with a search for lower electronic states, 2 runs (64 to 75 atoms): 12 to 35 s each on 16 vCPUs (AMD EPYC).", "rev-vdW-DF2 force constants of an adsorbate by finite differences in the DFT code, 2 runs (75 atoms): 441 to 480 s each on 16 vCPUs (AMD EPYC)."]}